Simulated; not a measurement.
{"formula": "Ca2ZnO3", "space_group": "Immm", "property": "relaxed structure and formation energy", "method": {"name": "r²SCAN", "program": "dft", "known_error": "On oxides and halides in our tests, it missed measured formation enthalpies by 0.07 eV per atom and volumes by 1% on average. Its competing phases and elements may have used one too. Put on one zero, their energies agreed within 0.13 meV per atom in nine of ten, but about one magnetic run in fifty ended in another state."}, "notes": ["A learned potential took the relaxation's first steps, and DFT finished it. No distortion of lower symmetry was looked for, except any that an order of spins or orbitals brings, so the crystal may be unstable against one.", "The hull is built from a list of measured and predicted phases of these elements, in the same method. Most of those were relaxed by a learned potential and then loosely by DFT, which in a few left the potential's cell as it was.", "A label such as O1 counts that element's sites, in the structure's order.", "The formation energy is relative to fcc Ca, hcp Zn and O₂ molecules.", "The gap in r²SCAN is typically 20 to 30% too narrow, by our tests."], "structure": {"cell": {"a": 3.251, "b": 4.703, "c": 9.702}, "sites": [["Ca", "4i", 0, 0, 0.3353], ["Zn", "2a", 0, 0, 0], ["O", "2d", 0.5, 0, 0.5], ["O", "4j", 0.5, 0, 0.1529]], "relaxed_in": "r²SCAN", "before_relaxation": {"source": "a calculated one from the Alexandria database", "space_group": "C2/m", "cell": {"a": 10.245, "b": 4.757, "c": 3.299, "beta": 106.61}, "sites": [["Ca", "4i", 0.3358, 0, 0.3425], ["Zn", "2a", 0, 0, 0], ["O", "2b", 0, 0.5, 0], ["O", "4i", 0.1549, 0, 0.6831]]}}, "values": {"formation_energy_eV_per_atom": -2.602, "energy_above_hull_meV_per_atom": 90, "cohesive_energy_eV_per_atom": 4.96, "band_gap_eV": 3.46, "gap_is_direct": false, "least_direct_gap_eV": 3.68, "density_g_per_cm3": 4.33, "volume_Å3_per_atom": 12.36, "magnetic_order": "none", "dimensions_of_bonding": 3, "is_polar": false, "nearest_neighbours_Å": {"Zn–O": 2.2, "Ca–O": 2.28}, "neighbours": {"Ca": "6 O (2 at 2.28, 2 at 2.35 and 2 at 2.40 Å) [CaO₆ octahedron, angles 85 to 92°]", "Zn": "6 O (4 at 2.20 and 2 at 2.35 Å) [ZnO₆ octahedron, angles 85 to 95°]", "O1": "4 Ca at 2.28 Å and 2 Zn at 2.35 Å", "O2": "2 Zn at 2.20 Å and 4 Ca (2 at 2.35 and 2 at 2.40 Å)"}, "shortest_distances_of_other_pairs_Å": {"Ca–Ca": 3.2, "Zn–Zn": 3.25, "Ca–Zn": 3.25}, "lowest_mixture_of_other_formulas": [{"formula": "CaO", "space_group": "Fm-3m", "share_of_atoms": 0.667, "formation_energy_eV_per_atom": -3.219, "structure_is_from": "the Materials Project"}, {"formula": "ZnO", "space_group": "P6_3mc", "share_of_atoms": 0.333, "formation_energy_eV_per_atom": -1.636, "structure_is_from": "the Materials Project"}], "energy_above_that_mixture_meV_per_atom": 90}, "notes_on_the_results": {"notes": ["The crystal's relaxation began in space group C2/m with 6 atoms in the primitive cell, and ended within 0.03 Å of the higher symmetry of space group Immm.", "Through its 6 O, Ca shares edges with 7 Ca and 5 Zn, and corners with 4 Ca (Ca–O–Ca 174 to 180°) and 2 Zn. Through its 6 O, Zn shares edges with 10 Ca and 2 Zn, and corners with 4 Ca and 2 Zn (Zn–O–Zn 180°).", "Another structure of this formula, one built by analogy with a form of Ba₂ZnO₃, in space group C2/c, lies 9 meV per atom above the crystal.", "No moments survive from a start with parallel spins.", "The band gap is indirect, from a point near k = (0, 0, 0.5) to Γ. The least direct gap lies at a point near k = (0, 0, 0.07). Here k is in the reciprocal axes of the conventional cell."]}, "run_times": {"relaxation_and_ground_state": ["The learned potential PET-MAD, first guess at the structure, which DFT may not use (6 atoms): 15 s on 4 vCPUs (AMD EPYC).", "r²SCAN single point (6 atoms, 128 k-points, spin-polarised): 11 s on 4 vCPUs (AMD EPYC).", "r²SCAN relaxation (6 atoms, 128 k-points, 12 steps): 25 s on 4 vCPUs (AMD EPYC).", "r²SCAN relaxation (6 atoms, 480 k-points, 2 steps): 5 s on 16 vCPUs (AMD EPYC).", "r²SCAN single point with band energies, 4 runs (6 atoms, 128 k-points): from 7 s (bands at 10 k-points) to 12 s (bands at 211 k-points) on 4 vCPUs (AMD EPYC), summing to 36 s.", "Together these used 7.1 vCPU-minutes."]}}